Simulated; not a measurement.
{"series": "Exchange of hydroxide, oxide or water for C₄H₆O₅, to give Mo(VI) with 1 × L-malate, at a net charge of q", "what_changes": "the net charge q, by protons", "about": "These values are gathered from the members' own records, and the series may have further members that aren't given here. A pair of members is compared in the methods that have both. The methods disagree on it if two put it in opposite orders, each by more than any stated margin, and it's otherwise too close to tell if one is within that margin. Signs are counted likewise. A percentage is null where the mean size is within the margin. Agreement between methods doesn't show that they're right.", "quantities": [{"quantity": "log₁₀ K of exchange, with 12 outer waters", "methods_and_checks": ["Single points in def2-TZVPD and SMD water, with any CCSD(T) in a local approximation (DLPNO) and near its basis limit, on B3LYP-D4's structures and vibrations of the lowest forms that a learned potential proposed, at 25 °C. Any CCSD(T) has ωB97M-V's outer waters. All methods share their arrangements, which scatter by about 6 kJ/mol a solute, so small differences between members may be chance. We found too few measured constants of this sort to check it. As a rough guide, this is the check of our binding constants. Against 553 binding constants that were measured, or follow from measured constants, ωB97M-V's values with 12 outer waters were 2.5 powers of ten off on average (50% of their mean size), with a mean error of +1.8.", "The local approximation can err more for a metal's oxo ions than for other species. On seven such reactions it was within 0.04 eV of canonical CCSD(T) for four, and off by 1.0, 2.2 and 2.3 powers of ten for the rest, the last being for HMnO₄'s pKa with no outer waters, which it puts at −2.0 against the canonical −4.3 (about 50% off)."], "members": [{"member": "q = 0", "note": "[MoO₂(OH)₂(H₂O)] + C₄H₆O₅ ⇌ [MoO₂(C₄H₄O₅)(H₂O)₂] + H₂O.", "ωB97M-V": 4.5, "PBE0-D3(BJ)": 4.1, "r²SCAN-D4": 4.2, "CCSD(T)": 6.0}, {"member": "q = −1", "note": "[MoO₃(OH)]⁻ + C₄H₆O₅ ⇌ [MoO₂(C₄H₄O₅)(OH)(H₂O)]⁻.", "ωB97M-V": 3.4, "PBE0-D3(BJ)": 0.7, "r²SCAN-D4": 2.4, "CCSD(T)": 3.0}, {"member": "q = −2", "note": "[MoO₄]²⁻ + C₄H₆O₅ ⇌ [MoO₂(C₄H₃O₅)(OH)]²⁻ + H₂O.", "ωB97M-V": 7.0, "PBE0-D3(BJ)": 4.2, "r²SCAN-D4": 4.7, "CCSD(T)": 7.4}], "agreement": {"margin": 0.5, "all methods": {"on_each_member's_sign": {"agree": 3, "disagree": 0}, "on_each_pair's_order": {"agree": 2, "disagree": 0, "too_close_to_tell": 1}}, "PBE0-D3(BJ) against ωB97M-V": {"on_each_member's_sign": {"agree": 3, "disagree": 0}, "on_each_pair's_order": {"agree": 2, "disagree": 0, "too_close_to_tell": 1}, "mean_difference": -1.97, "mean_absolute_difference_as_percent_of_the_mean_size": 39.6, "mean_absolute_difference_in_changes_between_members_as_percent_of_their_mean_size": 66.7}, "r²SCAN-D4 against ωB97M-V": {"on_each_member's_sign": {"agree": 3, "disagree": 0}, "on_each_pair's_order": {"agree": 2, "disagree": 0, "too_close_to_tell": 1}, "mean_difference": -1.2, "mean_absolute_difference_as_percent_of_the_mean_size": 24.2, "mean_absolute_difference_in_changes_between_members_as_percent_of_their_mean_size": 55.6}, "CCSD(T) against ωB97M-V": {"on_each_member's_sign": {"agree": 3, "disagree": 0}, "on_each_pair's_order": {"agree": 3, "disagree": 0}, "mean_difference": 0.5, "mean_absolute_difference_as_percent_of_the_mean_size": 15.4, "mean_absolute_difference_in_changes_between_members_as_percent_of_their_mean_size": 52.8}}}, {"quantity": "log₁₀ K of exchange, with no outer waters", "methods_and_checks": ["Single points in def2-TZVPD and SMD water, with any CCSD(T) in a local approximation (DLPNO) and near its basis limit, on B3LYP-D4's structures and vibrations of the lowest forms that a learned potential proposed, at 25 °C. Each species' form was chosen by ωB97M-V, allowing for outer waters, and so needn't be its lowest without them, or in another method. We found too few measured constants of this sort to check it. As a rough guide, this is the check of our binding constants. Against 553 binding constants that were measured, or follow from measured constants, ωB97M-V's values with no outer waters were 9.3 powers of ten off on average (185% of their mean size), with a mean error of +9.3.", "The local approximation can err more for a metal's oxo ions than for other species. On seven such reactions it was within 0.04 eV of canonical CCSD(T) for four, and off by 1.0, 2.2 and 2.3 powers of ten for the rest, the last being for HMnO₄'s pKa with no outer waters, which it puts at −2.0 against the canonical −4.3 (about 50% off)."], "members": [{"member": "q = 0", "note": "[MoO₂(OH)₂(H₂O)] + C₄H₆O₅ ⇌ [MoO₂(C₄H₄O₅)(H₂O)₂] + H₂O.", "ωB97M-V": 1.4, "PBE0-D3(BJ)": 1.4, "r²SCAN-D4": 2.2, "LC-ωPBE-D3(BJ)": 1.9, "CCSD(T)": 2.9}, {"member": "q = −1", "note": "[MoO₃(OH)]⁻ + C₄H₆O₅ ⇌ [MoO₂(C₄H₄O₅)(OH)(H₂O)]⁻.", "ωB97M-V": 2.6, "PBE0-D3(BJ)": 1.9, "r²SCAN-D4": 4.0, "LC-ωPBE-D3(BJ)": 2.6, "CCSD(T)": 2.2}, {"member": "q = −2", "note": "[MoO₄]²⁻ + C₄H₆O₅ ⇌ [MoO₂(C₄H₃O₅)(OH)]²⁻ + H₂O.", "ωB97M-V": 10.6, "PBE0-D3(BJ)": 9.6, "r²SCAN-D4": 11.2, "LC-ωPBE-D3(BJ)": 11.4, "CCSD(T)": 11.0}], "agreement": {"margin": 0.5, "all methods": {"on_each_member's_sign": {"agree": 3, "disagree": 0}, "on_each_pair's_order": {"agree": 2, "disagree": 1}}, "PBE0-D3(BJ) against ωB97M-V": {"on_each_member's_sign": {"agree": 3, "disagree": 0}, "on_each_pair's_order": {"agree": 2, "disagree": 0, "too_close_to_tell": 1}, "mean_difference": -0.567, "mean_absolute_difference_as_percent_of_the_mean_size": 11.6, "mean_absolute_difference_in_changes_between_members_as_percent_of_their_mean_size": 10.9}, "r²SCAN-D4 against ωB97M-V": {"on_each_member's_sign": {"agree": 3, "disagree": 0}, "on_each_pair's_order": {"agree": 3, "disagree": 0}, "mean_difference": 0.933, "mean_absolute_difference_as_percent_of_the_mean_size": 19.2, "mean_absolute_difference_in_changes_between_members_as_percent_of_their_mean_size": 8.7}, "LC-ωPBE-D3(BJ) against ωB97M-V": {"on_each_member's_sign": {"agree": 3, "disagree": 0}, "on_each_pair's_order": {"agree": 3, "disagree": 0}, "mean_difference": 0.433, "mean_absolute_difference_as_percent_of_the_mean_size": 8.9, "mean_absolute_difference_in_changes_between_members_as_percent_of_their_mean_size": 8.7}, "CCSD(T) against ωB97M-V": {"on_each_member's_sign": {"agree": 3, "disagree": 0}, "on_each_pair's_order": {"agree": 2, "disagree": 1}, "mean_difference": 0.5, "mean_absolute_difference_as_percent_of_the_mean_size": 15.8, "mean_absolute_difference_in_changes_between_members_as_percent_of_their_mean_size": 20.7}}}, {"quantity": "the product's shortest bond from the centre to that ligand, in Å", "methods_and_checks": ["B3LYP-D4 in C-PCM water, with no outer waters. Each species' form was chosen by ωB97M-V, allowing for outer waters, and so needn't be its lowest without them, or in another method."], "members": [{"member": "q = 0", "note": "In [MoO₂(C₄H₄O₅)(H₂O)₂].", "B3LYP-D4": 1.896}, {"member": "q = −1", "note": "In [MoO₂(C₄H₄O₅)(OH)(H₂O)]⁻.", "B3LYP-D4": 1.954}, {"member": "q = −2", "note": "In [MoO₂(C₄H₃O₅)(OH)]²⁻.", "B3LYP-D4": 1.943}]}]}